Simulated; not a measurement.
{"formula": "CaCo2Ga5", "space_group": "Immm", "property": "plasma frequency and Fermi velocity", "method": {"name": "r²SCAN", "program": "The DFT code and BoltzTraP2 26.3.1", "known_error": "In our tests on 28 metals, its plasma frequencies missed the measured ones by 13% in the median and were mostly too high, most of all in the magnets Fe and FeSn, at 1.7 and 2.6 times the measured."}, "notes": ["BoltzTraP2 interpolated the bands from 268 irreducible k-points. The sums over the Fermi surface are at 300 K, without spin–orbit coupling. The plasma frequency is Drude's, unscreened. All electrons are taken to have one mean free path λ, which isn't calculated. Correlations that make electrons heavier are left out.", "The remaining notes are on the crystal's structure and ground state.", "r²SCAN puts the magnetic metals Cr, Fe and Co too low in energy beside many of their compounds, so one that has been made can seem unstable, most of all where that element is among its competing phases."], "structure": {"cell": {"a": 3.908, "b": 6.83, "c": 9.87}, "sites": [["Ca", "2a", 0, 0, 0], ["Co", "4j", 0.5, 0, 0.271], ["Ga", "2d", 0.5, 0, 0.5], ["Ga", "8l", 0, 0.1971, 0.3415]], "relaxed_in": "r²SCAN", "starting_structure": "a calculated one from the Alexandria database"}, "values": {"plasma_frequency_eV": 4.11, "rms_fermi_velocity_1e5_m_per_s": 4.29, "resistivity_times_mean_free_path_1e-16_ohm_m2": 13.0, "lowest_plasma_frequency_eV": 3.7, "highest_plasma_frequency_eV": 4.76, "resistivity_times_mean_free_path_along_best_axis_1e-16_ohm_m2": 10.2, "resistivity_times_mean_free_path_along_worst_axis_1e-16_ohm_m2": 15.1}, "ground_state": {"method": "r²SCAN", "program": "dft", "energy_above_hull_meV_per_atom": 78, "magnetic_order": "none"}, "notes_on_the_results": {"notes": ["The plasma frequency is 4.76 eV along a, 3.79 along b and 3.70 along c, with a root mean square of 4.11. On their own k-mesh, these sums have 0.58 states per eV and atom at the Fermi level.", "The resistivity times λ is 10.2 × 10⁻¹⁶ Ω m² along a, 15.0 along c and 15.1 along b, with a harmonic mean of 13.0."]}, "run_times": {"this_property": ["r²SCAN single point with band energies (8 atoms, 320 k-points, bands at 98 k-points): 25 s on 4 vCPUs (AMD EPYC).", "r²SCAN single point with band energies, 2 runs (8 atoms, 320 k-points): 13 s (bands at 268 k-points) and 13 s (bands at 320 k-points) on 16 vCPUs (AMD EPYC).", "BoltzTraP2, band interpolation and Boltzmann transport, 2 runs (8 atoms, 6 bands): 5 s (98 irreducible k-points) and 5 s (268 irreducible k-points) on 4 vCPUs (AMD EPYC).", "Together these used 9.3 vCPU-minutes."]}}